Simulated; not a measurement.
{"formula": "BaTiO3", "space_group": "P4mm", "property": "a dopant's or impurity's charge states, levels and formation energy", "of": {"defect": "Sb on Ti's site"}, "series": ["Guests on Ti's site in BaTiO3 (P4mm)", "Sb on Ti's site in different crystals"], "results": {"r²SCAN": {"method": {"name": "r²SCAN supercell at one k-point, searched from several starting structures in PBEsol, corrected for its size, and set against HSE06's band edges, with the energies of the states that are stable or nearly so from a larger supercell of 130 atoms", "program": "VASP 6.6.1 for the supercells and the alignment of the band edges, and our DFT code for the host's permittivities, gap in HSE06 and competing phases, with our own scripts for the search, the relaxations and the size correction", "known_error": "As it's run here, 16 levels of single donors were 0.12 eV from measured ones on average, or 39% of their mean depth. It gave no value for 4 more, which may be the harder ones. The tests of the method as it's run here weren't blind: the calculation, and our rules for which values count, were refined after results on those cases had been seen, though nothing was fitted to them. With earlier builds and no larger supercell, a blind test missed our pass mark on 20 donors, whose depths were 0.15 eV from measured ones on average (75% of the mean depth). Formation energies were checked only for 8 interstitial 3d metals in Si, and were 0.43 eV (16%) from measured ones on average, and mostly too low.", "formation_energies": "They are VASP's, all raised by 0.16 eV, which is our DFT code's difference from it on single points at a charge of +1, each with its own elements. That is because VASP's PAW files here are lighter."}, "values": {"host_band_gap_in_HSE06_eV": 3.31, "stable_charges": [1, 0], "transition_levels": [{"charges": "+1/0", "rests_on": "a hydrogen-like model with r²SCAN's band mass", "above_valence_band_eV": 3.31, "below_conduction_band_eV": 0.0, "kind": "shallow donor"}], "formation_energy_with_fermi_level_at_valence_band_top_eV": {"+1": 3.24, "0": 6.55}, "formation_energy_with_fermi_level_in_mid_gap_eV": 4.89, "growth_for_these_energies": {"chemical_potentials_from_elements_at_0_K_eV": {"Sb": 0.0, "Ti": 0.0}}}, "bader_charges": {"method": "Bader's partition of r²SCAN's density in our DFT code, on VASP's structures and spins, in units of e. They are usually much smaller than formal charges.", "by_the_cell's_charge": {"+1": {"guest": 3.07, "atom_that_it_replaces": 2.3, "nearest_neighbours": [{"element": "O", "count": 6, "mean_charge": -1.35, "in_the_perfect_crystal": -1.29}]}}}, "second_code": {"method": "Our DFT code repeated the stable states in r²SCAN as single points on VASP's structures and spins, with its own PAW files and its own energies of the elements. It then searched each for a lower electronic state, with the spin free and the atoms held. The structures, the band edges, any change in a larger supercell and any hydrogen-like estimate are taken from the first calculation, so those aren't checked.", "formation_energy_from_the_elements_in_mid_gap": {"VASP_eV": 4.73, "dft_eV": 4.89, "difference_as_percent": 3.4}, "search_by_charge": {"+1": "It found no state more than 0.05 eV lower."}}}, "HSE06": {"method": {"name": "HSE06 supercell at one k-point, with the atoms relaxed from where r²SCAN left them after a search in PBEsol, and corrected for its size, with r²SCAN's changes of energy in a larger supercell of 130 atoms", "program": "Our DFT code, after the semilocal runs in VASP 6.6.1, with our own scripts for the search, the relaxations and the size correction", "known_error": "As it's run here, 19 levels of single donors were 0.10 eV from measured ones on average, or 32% of their mean depth. It gave no value for 1 more, which may be the harder ones. The tests of the method as it's run here weren't blind: the calculation, and our rules for which values count, were refined after results on those cases had been seen, though nothing was fitted to them. With an earlier build of VASP, no larger supercell and the atoms held, a blind test missed our pass mark on 20 donors, whose depths were 0.13 eV from measured ones on average (59% of the mean depth)."}, "values": {"host_band_gap_eV": 3.35, "stable_charges": [1, 0, -1], "transition_levels": [{"charges": "+1/0", "above_valence_band_eV": 3.16, "below_conduction_band_eV": 0.19}, {"charges": "0/-1", "above_valence_band_eV": 3.29, "below_conduction_band_eV": 0.05}], "capture_of_a_carrier": {"charge_before": 0, "captures": "hole", "zero_phonon_line_eV": 3.16, "relaxation_energy_eV": 0.91, "mean_phonon_energy_meV": 83, "huang_rhys_factor": 11.0, "classical_barrier_to_nonradiative_capture_eV": 1.39, "emission_peak_if_radiative_eV": 2.25, "emission_width_at_300_K_eV": 0.67}}}, "DD-RSH-CAM": {"method": {"name": "DD-RSH-CAM supercell at one k-point, with the atoms relaxed from where r²SCAN left them after a search in PBEsol, and corrected for its size, with r²SCAN's changes of energy in a larger supercell of 130 atoms", "program": "Our DFT code, after the semilocal runs in VASP 6.6.1, with our own scripts for the search, the relaxations and the size correction", "known_error": "As it's run here, 20 levels of single donors were 0.15 eV from measured ones on average, or 50% of their mean depth, and mostly too deep. The tests of the method as it's run here weren't blind: the calculation, and our rules for which values count, were refined after results on those cases had been seen, though nothing was fitted to them. With an earlier build of VASP, no larger supercell and the atoms held, a blind test missed our pass mark on 17 donors, whose depths were 0.19 eV from measured ones on average (79% of the mean depth)."}, "values": {"host_band_gap_eV": 4.31, "stable_charges": [1, 0, -1], "transition_levels": [{"charges": "+1/0", "above_valence_band_eV": 3.4, "below_conduction_band_eV": 0.91}, {"charges": "0/-1", "above_valence_band_eV": 4.08, "below_conduction_band_eV": 0.24}], "capture_of_a_carrier": {"charge_before": 0, "captures": "hole", "zero_phonon_line_eV": 3.4, "relaxation_energy_eV": 1.05, "mean_phonon_energy_meV": 83, "huang_rhys_factor": 12.7, "classical_barrier_to_nonradiative_capture_eV": 1.31, "emission_peak_if_radiative_eV": 2.35, "emission_width_at_300_K_eV": 0.72}}}}, "agreement": "The functionals r²SCAN, HSE06 and DD-RSH-CAM agree that this defect can turn positive (a donor level), but not on whether it can also turn negative (an acceptor level): in r²SCAN it is stable at a charge of +1 and 0; in HSE06 and DD-RSH-CAM at +1, 0 and −1. A level counts here however deep it is, and needn't dope the crystal. Of the levels that can be compared, (+1/0) differs most: r²SCAN, HSE06 and DD-RSH-CAM put it 100%, 94% and 79% of the way up their gaps, and differ by 21% of the gap. In r²SCAN it is taken as shallow, with a hydrogen-like model's depth. These results aren't independent: the hybrids start from r²SCAN's structures and spins, or from each other's, and try no other charge, and r²SCAN takes HSE06's band edges.", "formation_energy_from_the_elements_in_mid_gap": {"about": "The guest comes from its element at 0 K, and any atom that it replaces returns to its own, so no compound limits their chemical potentials. The Fermi level is in the middle of HSE06's gap, and each method has its own lowest charge there. The elements have r²SCAN's structures and magnetic orders in each method, but for weak moments and moves worth under 0.05 eV, and any change that r²SCAN found in a larger supercell is added in each. Unless it's noted otherwise, the r²SCAN and rev-vdW-DF2 values are VASP's, shifted by our DFT code's difference from it on single points in r²SCAN. The HSE06 value comes from the same code and supercells as its levels, with no dispersion forces. The rev-vdW-DF2 value comes from single points in VASP on r²SCAN's structures and spins, at each charge within 0.5 eV of the lowest in r²SCAN. HSE06's and rev-vdW-DF2's formation energies haven't been checked against measurements. HSE06's value rests on elemental Ti, and a hybrid is poorly suited to a metal with partly filled d bands.", "r²SCAN": {"program": "VASP, shifted towards our DFT code", "charge": 1, "energy_eV": 4.89}, "HSE06": {"program": "our DFT code", "charge": 1, "energy_eV": 5.0, "by_charge_with_fermi_level_at_valence_band_top_eV": {"+1": 3.32, "0": 6.48, "−1": 9.77}}, "rev-vdW-DF2": {"program": "VASP, shifted towards our DFT code", "charge": 1, "energy_eV": 5.06}, "agreement": {"on_the_sign": "they agree", "spread_eV": 0.17, "spread_as_percent_of_the_mean_size": 3}}, "explaining_quantities": {"about": "These are for the first supercell, and the charges that came out stable, except those whose energy is only an estimate. Each functional relaxes from the last one's structure, and stops once it's predicted to gain under 8 meV more (16 in r²SCAN, after its first step), so distances may be a few hundredths of an Å off its own minimum, or still the last one's. One k-point can split bonds that should be equal, by as much as 6% for a soft centre in a narrow gap, and so a splitting of that size doesn't show a real distortion. A guest's move off its site may be false too. Orbitals are Kohn–Sham ones at the supercell's one k-point, which misses the band edges, and count from that functional's own valence-band top with no correction for the cell's charge, so they aren't transition levels. The nearest atoms needn't all be bonded.", "host_band_edges_on_r²SCAN's_structure_with_the_mean_potentials_aligned": {"r²SCAN": {"valence_band_top_eV": 0.0, "conduction_band_bottom_eV": 2.18}, "HSE06": {"valence_band_top_eV": -0.72, "conduction_band_bottom_eV": 2.58}}, "r²SCAN": {"moments_and_shares": "within VASP's atomic spheres", "nearest_atoms_of_the_replaced_atom_Å": {"O": [1.85, 1.99, 1.99, 1.99, 2.0, 2.27]}, "by_charge": {"+1": {"nearest_atoms_Å": {"O": [1.97, 1.98, 1.98, 1.98, 1.99, 2.05]}, "guest_off_its_site_Å": 0.12, "largest_move_of_a_host_atom_Å": 0.1, "the_cell's_moment_μB": 0, "highest_filled_orbital": {"eV": -0.26, "percent_on_the_guest": 0}, "lowest_empty_orbital": {"eV": 2.55, "percent_on_the_guest": 0}}}}, "HSE06": {"moments_and_shares": "Hirshfeld's and Voronoi's, in our DFT code", "nearest_atoms_of_the_replaced_atom_Å": {"O": [1.8, 1.98, 1.99, 2.0, 2.0]}, "by_charge": {"+1": {"nearest_atoms_Å": {"O": [1.97, 1.98, 1.99, 1.99, 1.99, 2.07]}, "guest_off_its_site_Å": 0.15, "largest_move_of_a_host_atom_Å": 0.1, "the_cell's_moment_μB": 0, "highest_filled_orbital": {"eV": -0.24, "percent_on_the_guest": 0}, "lowest_empty_orbital": {"eV": 3.79, "percent_on_the_guest": 0}}, "0": {"nearest_atoms_Å": {"O": [1.97, 1.99, 1.98, 1.99, 2.0, 2.0]}, "guest_off_its_site_Å": 0.14, "largest_move_of_a_host_atom_Å": 0.19, "the_cell's_moment_μB": 1, "moment_on_the_guest_μB": 0.0, "highest_filled_orbital": {"eV": 2.19, "percent_on_the_guest": 0}, "lowest_empty_orbital": {"eV": 3.88, "percent_on_the_guest": 0}}, "-1": {"nearest_atoms_Å": {"O": [2.01, 2.16, 2.17, 2.21, 2.22, 2.49]}, "guest_off_its_site_Å": 0.03, "largest_move_of_a_host_atom_Å": 0.22, "the_cell's_moment_μB": 0, "highest_filled_orbital": {"eV": 1.76, "percent_on_the_guest": 28}, "lowest_empty_orbital": {"eV": 3.96, "percent_on_the_guest": 0}}}}, "DD-RSH-CAM": {"moments_and_shares": "Hirshfeld's and Voronoi's, in our DFT code", "nearest_atoms_of_the_replaced_atom_Å": {"O": [1.78, 1.98, 1.99, 2.0, 2.01]}, "by_charge": {"+1": {"nearest_atoms_Å": {"O": [1.96, 1.97, 1.98, 1.98, 1.98, 2.07]}, "guest_off_its_site_Å": 0.15, "largest_move_of_a_host_atom_Å": 0.11, "the_cell's_moment_μB": 0, "highest_filled_orbital": {"eV": -0.25, "percent_on_the_guest": 0}, "lowest_empty_orbital": {"eV": 4.78, "percent_on_the_guest": 0}}, "0": {"nearest_atoms_Å": {"O": [1.96, 1.98, 1.98, 1.99, 1.99, 2.0]}, "guest_off_its_site_Å": 0.14, "largest_move_of_a_host_atom_Å": 0.21, "the_cell's_moment_μB": 1, "moment_on_the_guest_μB": 0.0, "highest_filled_orbital": {"eV": 1.6, "percent_on_the_guest": 0}, "lowest_empty_orbital": {"eV": 4.88, "percent_on_the_guest": 0}}, "-1": {"nearest_atoms_Å": {"O": [1.98, 2.16, 2.17, 2.23, 2.23]}, "guest_off_its_site_Å": 0.03, "largest_move_of_a_host_atom_Å": 0.24, "the_cell's_moment_μB": 0, "highest_filled_orbital": {"eV": 1.84, "percent_on_the_guest": 31}, "lowest_empty_orbital": {"eV": 4.95, "percent_on_the_guest": 0}}}}}, "structure": {"host": {"relaxed_in": "r²SCAN", "relaxed_by": "our DFT code", "cell": {"a": 3.972, "c": 4.113}, "sites": [["Ba", "1a", 0, 0, 0], ["Ti", "1b", 0.5, 0.5, 0.4818], ["O", "1b", 0.5, 0.5, 0.0394], ["O", "2c", 0.5, 0, 0.5223]], "starting_structure": "a measured one from the Crystallography Open Database"}, "defect_in_r²SCAN": {"supercell_vectors_Å": [[-3.972, -7.944, -4.113], [3.972, -7.944, 4.113], [-7.944, 3.972, 4.113]], "the_16_nearest_atoms_from_the_guest_by_charge_Å": {"+1": [["O", -1.97, 0.01, 0.04], ["O", 0.0, 0.0, -1.98], ["O", 0.0, -1.98, 0.04], ["O", 1.98, 0.01, 0.04], ["O", 0.01, 1.98, 0.04], ["O", 0.01, 0.01, 2.05], ["Ba", 1.99, -2.0, 2.03], ["Ba", 2.0, 2.01, 2.03], ["Ba", -2.01, -2.0, 2.04], ["Ba", -2.01, 2.01, 2.04], ["Ba", -1.98, -1.98, -2.1], ["Ba", -2.0, 1.99, -2.11], ["Ba", 1.99, -1.98, -2.11], ["Ba", 1.99, 1.99, -2.12], ["Ti", 0.01, -4.0, -0.12], ["Ti", -0.01, 4.01, -0.12]]}}}, "notes": {"on all the methods": ["By its imaginary polar vibration the perfect crystal would distort at 0 K, and these numbers are for the undistorted form.", "Charges from +1 to −1 were calculated, in a supercell of 60 atoms whose images lie 9.8 Å apart. There, at one mean-value k-point, away from Γ, VASP relaxed 28 defect structures with PBEsol, and then, with r²SCAN, the best at each charge that the defect held. A relaxation stops, often at its first step in the second functional, once it is predicted to gain under 4 meV more in the first or 8 meV in the second (16 after its first step), and that gain is counted. One that runs out of steps may have up to 50 meV left. The size correction (after Kumagai and Oba) uses a static permittivity taken as 21 to over 200 by axis. In our DFT code's perturbation theory with r²SCAN a polar vibration is imaginary, at 130i cm⁻¹, so the crystal has no static permittivity of its own, and that vibration is taken as real and very soft. Of the structures in PBEsol, 16 began from random distortions, at charges of +1 and −1, and six of these came to no usable end. Where PBEsol left other forms near the best there, the lowest few were relaxed in r²SCAN too. That stage found no clearly lower state that is counted.", "Only the nearest neighbours are listed, so longer bonds may be left out.", "Every value leaves out spin–orbit coupling, which in r²SCAN hardly changes the host's gap.", "The host was relaxed with its symmetry kept. On a coarser k-mesh that both codes took, VASP's gap with the supercell's PAW files differs from our DFT code's in HSE06 by −0.095 eV (−2.9%), and in DD-RSH-CAM by −0.104 eV (−2.4%). The conduction-band bottom is set by our DFT code's gap, so depths below it from VASP's cells would change by as much against VASP's own.", "DD-RSH-CAM's share of exact exchange comes from the electronic permittivity in r²SCAN, and wasn't made self-consistent. Fitted to the screening in the random-phase approximation on r²SCAN's bands, its inverse range is 1.45 Å⁻¹.", "The search can still miss a lower structure. In 91 settled defects of a random sample, twelve further random starting structures at each charge that they held lowered the least energy at some Fermi level by over 0.1 eV in 11, in r²SCAN's first supercell. The median of those falls was 0.4 eV (17% of the gap), and the largest 1.9 eV. Counting unstable charges too, 27 of 424 states fell by over 0.1 eV. This record's values include no such further random structures.", "To scale any error here, 0.1 eV is 3% of this crystal's gap in HSE06. The tests and other runs of ours that the methods' notes cite mostly used earlier builds of the programs."], "on r²SCAN": ["Aligned by the mean electrostatic potential, HSE06's valence-band top lies 0.73 eV below r²SCAN's, and its conduction-band bottom 0.40 eV above r²SCAN's, whose gap is 2.18 eV with the supercell's settings. Unless it is said below, a deep level stays put while those edges move, so its depth changes by that edge's shift.", "With r²SCAN, VASP also relaxed the states that are stable or nearly so in a larger supercell, of 130 atoms whose images lie 12.6 Å apart, and corrected them likewise. That changed their energies by +0.03 eV at +1 and +0.02 eV at −1. The results include those changes, while the structures are the first cell's. Any other charge takes the change of the nearest one that was repeated. Counting from the valence-band top, the first cell alone gave (+1/0) shallow, under 0.01 eV from the conduction-band bottom by a hydrogen-like model.", "The level (+1/0) is shallow: no deeper state of its electron was found by a search that began in PBEsol, and a hydrogen-like model with a calculated band mass of 0.67 free-electron masses binds it by under 0.01 eV.", "At a charge of +1, it has 6 O at 1.97 to 2.05 Å, where Ti had 5 O at 1.82 to 1.99 Å.", "With the Fermi level at the valence-band top, the formation energy is 9.89 eV at a charge of −1. By these runs that charge is never stable, and in a larger cell the defect may not keep it.", "In such a compound of Ti, HSE06's gap may be too wide as well as too narrow, and the levels' depths err with it. The edges' error also passes into the formation energies of charged states, and of those with a shallow or localised carrier.", "The formation energies count from the elements at 0 K, and not from a real growth, since a compound that limits that is held out so that predictions can be checked on it. So they don't tell how readily the defect forms, and may be below zero."], "on HSE06": ["Our DFT code then relaxed the perfect cell and three of the defect's structures in HSE06, on the same lattice. The perfect cell's atoms moved by up to 0.03 Å, which gained 0.16 eV, and the defect's structures were given the same moves beforehand. The valence-band top and the gap of 3.35 eV are HSE06's by our DFT code for the crystal's own cell, whose atoms were relaxed likewise, but on a k-mesh and with its symmetry kept. That widened the gap by 0.04 eV.", "At each structure's end our DFT code searched for a lower electronic state, with the net spin free. The atoms were held in that search, so it can miss a state that is lower only once they have moved. For the states that count it found none more than 0.03 eV lower.", "With r²SCAN, VASP also relaxed the states that are stable or nearly so in a larger supercell, of 130 atoms whose images lie 12.6 Å apart, and corrected them likewise. That changed their energies by +0.03 eV at +1 and +0.02 eV at −1. HSE06 wasn't run in that cell, and its energies at those charges are given the same changes. Any other charge takes the change of the nearest one that was repeated.", "As the Fermi level rises through the gap, the defect's charge goes from +1 to 0, then −1. (+1/0) lies 3.16 eV above the valence-band top and 0.19 eV below the conduction-band bottom. (0/−1) lies 3.29 eV above the valence-band top and 0.05 eV below the conduction-band bottom.", "Counting from the valence-band top, the study from r²SCAN's energies, in HSE06's gap of 3.31 eV on r²SCAN's structure, has (+1/0) shallow, under 0.01 eV from the conduction-band bottom by a hydrogen-like model.", "At a charge of +1, it has 6 O at 1.97 to 2.07 Å, where Ti had 5 O at 1.77 to 2.00 Å. At a charge of 0, with one unpaired electron and 80% of the atoms' spin on one Ti, it has 6 O at 1.97 to 2.00 Å, where Ti had 5 O at 1.77 to 2.00 Å. At a charge of −1, it has 5 O at 2.01 to 2.22 Å, where Ti had 5 O at 1.77 to 2.00 Å.", "The defect's own relaxation in HSE06 gained 0.05 eV at +1, 0.43 eV at 0 and 0.13 eV at −1.", "At a charge of 0 the defect can capture a hole from the valence-band top, which frees 3.16 eV. The atoms then move, by 1.6 amu^½ Å in mass-weighted distance, and give 0.91 eV to phonons, so the emission peaks at 2.25 eV. Of that relaxation, 0.24 eV is the correction for the cell's size, mostly for the ions' polarisation beyond it. The motion and its forces are only those within the cell. By the forces that set off that motion, the phonons' mean energy is 83 meV, and so the Huang–Rhys factor is 11. That makes the band 0.65 eV wide at half its height in the cold, and 0.67 eV at 300 K. The two states' parabolas cross 1.4 eV up, which is the classical barrier to capture without light. Any error in HSE06's gap passes into these energies. Stiff modes rule the phonons' mean energy, so the Huang–Rhys factor is a lower bound. This hybrid's light, as it's calculated here, wasn't checked against measurement.", "The charge 0 is stable by only 0.06 eV, which is within this method's error, so it may not be stable at all. The level (0/−1) lies so near the conduction-band bottom that the charge −1 may not be stable. In such a compound of Ti, HSE06's gap may be too wide as well as too narrow, and the levels' depths err with it."], "on DD-RSH-CAM": ["Our DFT code then relaxed the perfect cell and three of the defect's structures in DD-RSH-CAM, on the same lattice. The perfect cell's atoms moved by up to 0.04 Å, which gained 0.24 eV, and the defect's structures were given the same moves beforehand. The valence-band top and the gap of 4.31 eV are DD-RSH-CAM's by our DFT code for the crystal's own cell, whose atoms were relaxed likewise, but on a k-mesh and with its symmetry kept. That widened the gap by 0.05 eV. DD-RSH-CAM's share of exact exchange falls from 100% at short range to 18% at long range, which is the inverse of the crystal's electronic permittivity, and is half way between at 0.3 Å. Where a band edge is made of d levels whose shell isn't full, DD-RSH-CAM's gap can be far too wide: by 1 to 3 eV in the monoxides from MnO to NiO (Liu et al., 2020, J. Phys.: Condens. Matter 32, 015502). In our tests it is 0.7 eV too wide in TiO₂, whose shell is empty, and in LiCoO₂, whose cobalt has no moment, it is 6.5 eV where HSE06 gives 4.2.", "At each structure's end our DFT code searched for a lower electronic state, with the net spin free. The atoms were held in that search, so it can miss a state that is lower only once they have moved. For the states that count it found none more than 0.03 eV lower.", "With r²SCAN, VASP also relaxed the states that are stable or nearly so in a larger supercell, of 130 atoms whose images lie 12.6 Å apart, and corrected them likewise. That changed their energies by +0.03 eV at +1 and +0.02 eV at −1. DD-RSH-CAM wasn't run in that cell, and its energies at those charges are given the same changes. Any other charge takes the change of the nearest one that was repeated.", "As the Fermi level rises through the gap, the defect's charge goes from +1 to 0, then −1. (+1/0) lies 3.40 eV above the valence-band top and 0.91 eV below the conduction-band bottom. (0/−1) lies 4.08 eV above the valence-band top and 0.24 eV below the conduction-band bottom.", "Counting from the valence-band top, the study from r²SCAN's energies, in HSE06's gap of 3.3 eV, has (+1/0) shallow, under 0.01 eV from the conduction-band bottom by a hydrogen-like model.", "At a charge of +1, it has 6 O at 1.96 to 2.07 Å, where Ti had 5 O at 1.76 to 2.01 Å. At a charge of 0, with one unpaired electron and 84% of the atoms' spin on one Ti, it has 6 O at 1.96 to 2.00 Å, where Ti had 5 O at 1.76 to 2.01 Å. At a charge of −1, it has 5 O at 1.98 to 2.23 Å, where Ti had 5 O at 1.76 to 2.01 Å.", "The defect's own relaxation in DD-RSH-CAM gained 0.06 eV at +1, 0.82 eV at 0 and 0.20 eV at −1.", "At a charge of 0 the defect can capture a hole from the valence-band top, which frees 3.40 eV. The atoms then move, by 1.7 amu^½ Å in mass-weighted distance, and give 1.05 eV to phonons, so the emission peaks at 2.35 eV. Of that relaxation, 0.24 eV is the correction for the cell's size, mostly for the ions' polarisation beyond it. The motion and its forces are only those within the cell. By the forces that set off that motion, the phonons' mean energy is 83 meV, and so the Huang–Rhys factor is 13. That makes the band 0.70 eV wide at half its height in the cold, and 0.72 eV at 300 K. The two states' parabolas cross 1.3 eV up, which is the classical barrier to capture without light. Any error in DD-RSH-CAM's gap passes into these energies. Stiff modes rule the phonons' mean energy, so the Huang–Rhys factor is a lower bound. This hybrid's light, as it's calculated here, wasn't checked against measurement."]}, "run_times": ["HSE06 single point, with a search for lower states, in our DFT code, 2 runs (60 atoms): 83 to 219 s each on 8 vCPUs (AMD EPYC).", "HSE06 relaxation, with a search for lower states, in our DFT code, 4 runs (60 atoms): 163 to 4,640 s each on 8 vCPUs (AMD EPYC, Intel Xeon).", "HSE06 band edges of the host in our DFT code (5 atoms): 8 s on 16 vCPUs (AMD EPYC).", "HSE06 relaxation of the host's own cell in our DFT code (5 atoms): 14 s on 8 vCPUs (AMD EPYC).", "HSE06 band edges of the host in our DFT code (5 atoms): 40 s on 8 vCPUs (Intel Xeon).", "DD-RSH-CAM single point, with a search for lower states, in our DFT code, 2 runs (60 atoms): 113 to 339 s each on 8 vCPUs (AMD EPYC).", "DD-RSH-CAM relaxation, with a search for lower states, in our DFT code, 4 runs (60 atoms): 299 to 6,794 s each on 8 vCPUs (AMD EPYC, Intel Xeon).", "DD-RSH-CAM band edges of the host in our DFT code (5 atoms): 9 s on 16 vCPUs (AMD EPYC).", "DD-RSH-CAM relaxation of the host's own cell in our DFT code (5 atoms): 21 s on 8 vCPUs (AMD EPYC).", "DD-RSH-CAM band edges of the host in our DFT code (5 atoms): 21 s on 8 vCPUs (AMD EPYC).", "HSE06 single point of a reference in our DFT code, 2 runs (2 atoms): 36 to 37 s each on 8 vCPUs (AMD EPYC).", "r²SCAN single point, with a search for lower states, in our DFT code, 2 runs (60 atoms): 29 to 47 s each on 8 vCPUs (AMD EPYC).", "r²SCAN single point of a reference in our DFT code, 2 runs (2 atoms): 5 to 6 s each on 8 vCPUs (AMD EPYC)."]}